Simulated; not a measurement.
{"formula": "C10H6Ag2N10O6", "space_group": "C2/c", "property": "orbital make-up of the electronic states", "method": {"name": "r²SCAN+rVV10, with Löwdin's projections of the states", "program": "our DFT code", "known_error": "In our tests on 61 crystals, our DFT code and VASP agreed within 0.05 eV on a centre and 1 point on a share nine times in ten, but another choice of orbitals often changes a share by 10 to 60% of itself, and typically moves a centre by 0.1 eV, or by 0.3 for an early metal's d and 0.7 for a metal's p."}, "notes": ["Our DFT code projects the states on free atoms' orbitals, made orthogonal by Löwdin's method, and our own script averages over energy, so counts and shares are approximate.", "A shell's centre is the mean energy of the middle 80% of its filled states, over all its element's atoms, and its marks are the means around their 10% and 90% points. Its count includes its share of the bonds, so a formally empty shell has one too.", "What a shell has below the lowest energy that is counted, as in the 2s bands of N, O and F, is left out, so its count can be short.", "Energies are from the valence-band top, and states are counted down to −12 eV. A shell may have gaps between its marks, so its centre is a mean and needn't be a level. Weight in a distant band can pull a mark far out, and the centre too.", "The shares of the highest filled and the lowest empty state are means over any states that are degenerate with them. Those within 0.3 eV can differ, since a flatter band nearby can outweigh that state.", "The rest of the states lies in shells that aren't named, such as most elements' outer s, or in no orbital, as between the atoms. Most metals' empty p shells aren't projected on, so their neighbours' counts and shares take in part of that weight.", "The remaining notes are on the crystal's structure and ground state.", "r²SCAN+rVV10 puts Cu's and Ag's filled d levels too high, so such a compound's gap is typically 0.6 to 1.1 eV too narrow, and can close."], "structure": {"cell": {"a": 11.023, "b": 9.008, "c": 15.38, "beta": 103.96}, "sites": [["Ag", "8f", 0.2267, 0.1465, 0.3695], ["C", "8f", 0.0005, 0.2782, 0.0725], ["C", "8f", 0.0014, 0.1287, 0.0347], ["C", "8f", 0.0032, 0.4442, 0.8653], ["C", "8f", 0.1019, 0.3734, 0.0789], ["C", "8f", 0.1033, 0.4602, 0.3705], ["O", "8f", 0.1235, 0.1412, 0.6492], ["O", "8f", 0.1452, 0.0687, 0.2199], ["O", "8f", 0.14, 0.1379, 0.7931], ["N", "8f", 0.0944, 0.0383, 0.4631], ["N", "8f", 0.0964, 0.0935, 0.9983], ["N", "8f", 0.0991, 0.4883, 0.6093], ["N", "8f", 0.1018, 0.3219, 0.4015], ["N", "8f", 0.1355, 0.072, 0.7215], ["H", "8f", 0.0047, 0.3309, 0.8416], ["H", "8f", 0.1853, 0.3379, 0.0594], ["H", "8f", 0.187, 0.4964, 0.3512]], "relaxed_in": "r²SCAN+rVV10", "starting_structure": "a measured one from the Crystallography Open Database"}, "values": {"filled_shells": {"Ag 4d": {"electrons_per_atom": 9.8, "centre_eV": -2.11, "lower_mark_eV": -4.1, "upper_mark_eV": -0.7}, "C 2p": {"electrons_per_atom": 2.3, "centre_eV": -6.4, "lower_mark_eV": -9.6, "upper_mark_eV": -2.5}, "O 2p": {"electrons_per_atom": 4.5, "centre_eV": -3.97, "lower_mark_eV": -9.0, "upper_mark_eV": -1.1}, "N 2p": {"electrons_per_atom": 2.8, "centre_eV": -5.87, "lower_mark_eV": -9.4, "upper_mark_eV": -2.1}, "H 1s": {"electrons_per_atom": 0.6, "centre_eV": -6.96, "lower_mark_eV": -9.2, "upper_mark_eV": -4.6}}, "shares_within_0.3_eV_of_the_valence_band_top_percent": {"Ag 4d": 41, "N 2p": 32, "O 2p": 8, "C 2p": 6, "H 1s": 1, "the rest": 12}, "shares_within_0.3_eV_of_the_conduction_band_bottom_percent": {"N 2p": 67, "C 2p": 26, "Ag 4d": 3, "O 2p": 1, "the rest": 3}, "shares_of_the_highest_filled_state_percent": {"N 2p": 36, "Ag 4d": 36, "C 2p": 8, "O 2p": 6, "H 1s": 1, "the rest": 13}, "shares_of_the_lowest_empty_state_percent": {"N 2p": 76, "C 2p": 12, "Ag 4d": 6, "O 2p": 3, "the rest": 4}}, "ground_state": {"method": "r²SCAN+rVV10", "program": "our DFT code", "energy_above_hull_meV_per_atom": 545, "magnetic_order": "none"}, "run_times": {"this_property": ["Our DFT code, r²SCAN+rVV10 single point with density of states (68 atoms, 75 k-points, 256-point k-mesh for the density of states): 6.5 min on 16 vCPUs (AMD EPYC)."]}}